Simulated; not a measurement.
{"formula": "Ba2Mg3F10", "space_group": "C2/m", "property": "elastic stiffness", "method": {"name": "r²SCAN, from the stresses under strains of about 1% with the atoms relaxed, at 0 K", "program": "dft", "known_error": "In our tests of r²SCAN on semiconductors and insulators without moments, the bulk modulus was typically 6% from the measured one (167 crystals), and the shear modulus 4%, mostly too high (57)."}, "notes": ["The constants are the independent ones, in Voigt's notation, with x along a and y in the plane of a and b.", "The first three moduli are a polycrystal's, as Hill's means of Reuss's and Voigt's bounds, and they give the sound speeds and the Debye temperature. The hydrostatic bulk modulus is a single crystal's, in the limit of zero pressure. The minimum conductivity is Cahill's estimate of what vibrations alone would carry in the same solid fully disordered, at high temperature, and isn't the crystal's.", "An elastically stable crystal can still have unstable vibrations.", "The remaining notes are on the crystal's structure and ground state.", "The gap of a halide in r²SCAN is typically 25 to 35% too narrow, by our tests."], "values": {"bulk_modulus_GPa": 77.4, "shear_modulus_GPa": 37.9, "young_modulus_GPa": 97.9, "poisson_ratio": 0.29, "elastically_stable": true, "elastic_constants_GPa": {"C11": 152, "C12": 50.4, "C13": 53.6, "C22": 128, "C23": 58.5, "C33": 100, "C44": 46.6, "C55": 34.3, "C66": 42.1, "C15": -3.1, "C25": 2.7, "C35": 7.1, "C46": 3.1}, "density_g_per_cm3": 4.51, "hydrostatic_bulk_modulus_GPa": 76.5, "bulk_modulus_bounds_GPa": [76.5, 78.4], "shear_modulus_bounds_GPa": [36.7, 39.2], "universal_anisotropy_index": 0.36, "bulk_over_shear_modulus": 2.04, "young_moduli_along_x_y_z_GPa": [118, 91.3, 65.4], "linear_compressibilities_along_x_y_z_per_TPa": [3.12, 3.78, 6.18], "longitudinal_sound_speed_km_per_s": 5.33, "transverse_sound_speed_km_per_s": 2.9, "mean_sound_speed_km_per_s": 3.23, "debye_temperature_K": 408, "minimum_lattice_thermal_conductivity_W_per_m_K": 1.1}, "structure": {"cell": {"a": 18.487, "b": 5.931, "c": 7.783, "beta": 112}, "sites": [["Ba", "4i", 0.1143, 0, 0.7203], ["Ba", "4i", 0.2172, 0, 0.3154], ["Mg", "4g", 0, 0.2465, 0], ["Mg", "4i", 0.3227, 0, 0.984], ["Mg", "4i", 0.4262, 0, 0.5456], ["F", "4e", 0.25, 0.25, 0], ["F", "4h", 0, 0.2805, 0.5], ["F", "4i", 0.0168, 0, 0.1801], ["F", "4i", 0.2634, 0, 0.7195], ["F", "4i", 0.3664, 0, 0.2566], ["F", "4i", 0.4781, 0, 0.8179], ["F", "8j", 0.1107, 0.2473, 0.0263], ["F", "8j", 0.148, 0.262, 0.4736]], "relaxed_in": "r²SCAN", "starting_structure": "a calculated one from the Materials Project"}, "ground_state": {"method": "r²SCAN", "program": "dft", "energy_above_hull_meV_per_atom": 0, "magnetic_order": "none"}, "run_times": {"this_property": ["r²SCAN relaxation in a fixed cell for the elastic constants, 7 runs (30 atoms, 48 k-points, 4 steps): 15 to 27 s each on 16 vCPUs, summing to 2.2 min.", "r²SCAN relaxation in a fixed cell for the elastic constants (30 atoms, 48 k-points, 4 steps): 4 s on one H100 GPU.", "r²SCAN relaxation in a fixed cell for the elastic constants (30 atoms, 48 k-points, 3 steps): 39 s on 4 vCPUs (Intel Xeon 6975P-C).", "Together these used 39 vCPU-minutes and 4 s of an H100."]}}